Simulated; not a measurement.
{"formula": "PbCl2", "space_group": "Pnma", "property": "relaxed structure and ground state", "method": {"name": "r²SCAN-L", "program": "VASP 6.6.1", "in_general": "The crystal is relaxed with density functional theory in VASP, a plane-wave PAW code, using r²SCAN-L, a meta-GGA functional that takes the density's Laplacian in place of the orbitals' kinetic energy, with spin. DFT starts from a learned potential's guess (PET-MAD or PET-OMat) where that lies near the starting structure, and from the starting structure too where the guess goes far. A few collinear magnetic orders are tried wherever a moment survives, and the relaxation keeps the starting symmetry unless such an order lowers it. All this is at 0 K, for perfectly ordered crystals, without zero-point energy, spin–orbit coupling, a Hubbard U or long-range dispersion forces. VASP gives the energies, forces and stresses, and our own optimiser moves the atoms and the cell, with the stress corrected for the finite cutoff. With moments it converges badly in VASP at these settings. In our tests on 16 small magnets a tenth of its runs failed, and only four crystals had a result after four or more hours on 16 CPUs. Four elements that it doesn't take here converged in it to energies that seem too low by over 0.1 eV per atom, and a compound could do the same.", "caveats": ["Spin–orbit coupling, which is left out, may narrow this gap. In our tests on 186 insulators with lead, pooled over methods from PBE and r²SCAN to hybrids and G₀W₀, it took 0.3 eV off the gap in the median, and up to 1.4.", "In our tests this functional took one or more elements, which it isn't run on, to energies that seem too low by over 0.1 eV per atom. A compound could do the same."]}, "structure": {"cell": {"a": 7.657, "b": 4.555, "c": 9.165}, "sites": [["Pb", "4c", 0.2371, 0.25, 0.091], ["Cl", "4c", 0.0172, 0.25, 0.8416], ["Cl", "4c", 0.1418, 0.25, 0.422]], "relaxed_in": "r²SCAN-L", "starting_structure": "a measured one from the Crystallography Open Database", "before_relaxation": {"space_group": "Pnma", "cell": {"a": 7.608, "b": 4.525, "c": 9.03}, "sites": [["Pb", "4c", 0.2383, 0.25, 0.0956], ["Cl", "4c", 0.0232, 0.25, 0.837], ["Cl", "4c", 0.139, 0.25, 0.4258]]}}, "values": {"volume_Å3_per_atom": 26.64, "density_g_per_cm3": 5.78, "formation_energy_eV_per_atom": -1.392, "band_gap_eV": 4.12, "least_direct_gap_eV": 4.23, "magnetic_order": "none"}, "measured": ["Measured at an unlisted temperature: a = 7.608 Å, b = 4.525 Å and c = 9.030 Å (Wyckoff, Crystal Structures, volume 1, 1963; COD 9009195). The relaxed volume is 2.8% larger. In the measured cell, the relaxed fractional coordinates put every atom within 0.07 Å of its measured place."], "notes_on_the_results": {"notes": ["Relaxed PbCl₂: space group Pnma, 12 atoms in the primitive cell, 26.64 Å³ per atom, 5.78 g/cm³", "Neighbours: Pb has 7 Cl at 2.84 to 3.12 Å [2 more Cl at 3.74 Å]. Cl1 has 3 Pb (1 at 2.84 and 2 at 3.06 Å). Cl2 has 4 Pb (2 at 2.91, 1 at 3.10 and 1 at 3.12 Å).", "Formation energy: −1.392 eV per atom, from fcc Pb (space group Fm-3m) and Cl₂ molecules.", "Magnetism: no moments survive from a start with parallel spins.", "Band gap (r²SCAN-L): 4.12 eV, indirect, from a point near k = (0, 0.47, 0.26) to a point near k = (0.39, 0, 0.39). The least direct gap is 4.23 eV, at a point near k = (0.39, 0, 0.39). Spin–orbit coupling, which is left out, may narrow this gap. In our tests on 186 insulators with lead, pooled over methods from PBE and r²SCAN to hybrids and G₀W₀, it took 0.3 eV off the gap in the median, and up to 1.4. Here k is in the reciprocal axes of the conventional cell."]}, "run_times": {"this_calculation": ["VASP, r²SCAN-L single point (12 atoms, 16 k-points, spin-polarised, light settings): 4.0 min on 4 vCPUs (Intel Xeon).", "The learned potential PET-OMat, finite-difference Hessian to precondition DFT's relaxation, 2 runs (12 atoms): 8 to 9 s each on 4 vCPUs.", "VASP, r²SCAN-L relaxation, 2 runs (12 atoms): 4.4 min (16 k-points, 4 steps) and 4.6 min (60 k-points, 3 steps) on 16 vCPUs (AMD EPYC).", "VASP, r²SCAN-L single point with band energies (12 atoms, 45 k-points, bands at 208 k-points): 6.0 min on 16 vCPUs (Intel Xeon).", "Together these used 4.3 vCPU-hours."]}}